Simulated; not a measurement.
{"formula": "Na2AgPtO4", "space_group": "P2/m", "property": "magnetic ground state among collinear orders", "method": {"name": "r²SCAN", "program": "dft", "known_error": "On insulators without a U in our tests, it told rightly whether a magnet has a net moment or is an antiferromagnet in 124 of 135, missed measured ordered moments by 0.4 μB on average, and gave an order to 9 of 22 that really have none. Its competing phases and elements may have used any of our builds. Put on one zero, their energies agreed within 0.13 meV per atom in nine of ten, but about one magnetic run in fifty ended in another state."}, "notes": ["The moments are spins alone, and a site's is that within a sphere whose radius is about 0.4 of its atom's shortest bond.", "A label such as O2 counts that element's sites, in the structure's order.", "The values with spin–orbit coupling rest on a further run, with no atom moved and the spins started along c. All the others leave it out."], "caution": "Some of these results are doubtful; see the notes after them.", "values": {"magnetic_order": "antiferromagnetic", "kind_of_order_is_decided_in_this_method": true, "net_moment_μB_per_formula_unit": 0.0, "site_moments_μB": {"Ag": [0.36, -0.36], "O2": [0.25, -0.25, 0.0]}, "with_spin_orbit": {"sizes_of_spin_moments_μB": {"Ag": 0.36, "O": {"from": 0.0, "to": 0.25}}}, "without_it_on_the_same_k_points": {"sizes_of_spin_moments_μB": {"Ag": 0.36, "O": {"from": 0.0, "to": 0.25}}}, "list_of_orders": [{"order": "spins opposed in none of the Ag–Ag pairs at 3.12 Å, all at 5.73 Å and half at 6.15 Å", "energy_meV_per_magnetic_atom": -5.5}, {"order": "the ground state's order (spins opposed in half of the Ag–Ag pairs at 3.12 Å, half at 5.73 Å and 3/4 at 6.15 Å)", "energy_meV_per_magnetic_atom": -3.5}, {"order": "parallel spins", "energy_meV_per_magnetic_atom": 0}, {"order": "spins opposed in all of the Ag–Ag pairs at 3.12 Å, none at 5.73 Å and none at 6.15 Å", "energy_meV_per_magnetic_atom": 22}]}, "structure": {"cell": {"a": 5.727, "b": 3.12, "c": 6.128, "beta": 117.35}, "sites": [["Na", "1a", 0, 0, 0], ["Na", "1h", 0.5, 0.5, 0.5], ["Ag", "1c", 0, 0, 0.5], ["Pt", "1e", 0.5, 0.5, 0], ["O", "2m", 0.459, 0, 0.1962], ["O", "2n", 0.1091, 0.5, 0.7748]], "relaxed_in": "r²SCAN", "starting_structure": "a calculated one from the Alexandria database"}, "ground_state": {"method": "r²SCAN", "program": "dft", "energy_above_hull_meV_per_atom": 30}, "notes_on_the_results": {"notes": ["By their coarse meshes of k-points, the list's energies can be several meV off.", "Spins are opposed in half of the Ag–Ag pairs at 3.12 Å. The spins form (1 1 −2) layers 2.2 Å apart, two up and two down.", "This is the lowest state found from nine collinear starts. The list's distances and energies, per Ag, are from rougher runs with fewer k-points, on the structure relaxed from parallel spins. With the two compared states relaxed and with the full k-points, this state lies 8.0 meV per Ag below parallel spins. The order that is lowest in the list ends 2.4 meV per Ag above this one. The list leaves out further states, from +25 up. In the list, the state at 0 is a metal.", "By our own fit to the orders' energies, the couplings compete. So a non-collinear order, which this search leaves out, may be lower on the undistorted crystal, although this order's distortion can make up for that.", "In its magnetic order, a distortion shifts atoms by up to 0.05 Å, which is averaged out in the structure that is given.", "Without a U, the gap in r²SCAN of a compound with moments on an open d shell can be several times too narrow."]}}